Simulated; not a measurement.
{"formula": "Pd2ScF8", "space_group": "C2/m", "property": "plasma frequency and Fermi velocity", "method": {"name": "r²SCAN", "program": "The DFT code and BoltzTraP2 26.3.1", "known_error": "In our tests on 28 metals, its plasma frequencies missed the measured ones by 13% in the median and were mostly too high, most of all in the magnets Fe and FeSn, at 1.7 and 2.6 times the measured."}, "notes": ["BoltzTraP2 interpolated the bands from 962 irreducible k-points. The sums over the Fermi surface are at 300 K, without spin–orbit coupling. The plasma frequency is Drude's, unscreened. All electrons are taken to have one mean free path λ, which isn't calculated. Correlations that make electrons heavier are left out.", "These are the figures of the magnetic order that is given, and can change much with that order.", "The remaining notes are on the crystal's structure and ground state.", "Without a U, r²SCAN can turn an insulating oxide or halide with moments into a metal.", "r²SCAN can give a metal moments that are too large, or that the real one lacks, and can choose the wrong order."], "caution": "Some of these results are doubtful; see the notes after them.", "values": {"plasma_frequency_eV": 1.86, "rms_fermi_velocity_1e5_m_per_s": 4.12, "resistivity_times_mean_free_path_1e-16_ohm_m2": 58.5, "lowest_plasma_frequency_eV": 0.06, "highest_plasma_frequency_eV": 3.21, "resistivity_times_mean_free_path_along_best_axis_1e-16_ohm_m2": 19.5, "resistivity_times_mean_free_path_along_worst_axis_1e-16_ohm_m2": null}, "structure": {"cell": {"a": 9.032, "b": 6.772, "c": 4.881, "beta": 98.42}, "sites": [["Pd", "4i", 0.3772, 0, 0.7456], ["Sc", "2a", 0, 0, 0], ["F", "4i", 0.1588, 0, 0.7525], ["F", "4i", 0.4082, 0, 0.2576], ["F", "8j", 0.118, 0.2083, 0.2397]], "relaxed_in": "r²SCAN", "starting_structure": "a calculated one from the Alexandria database"}, "ground_state": {"method": "r²SCAN", "program": "dft", "energy_above_hull_meV_per_atom": 80, "magnetic_order": "antiferromagnetic"}, "notes_on_the_results": {"notes": ["The plasma frequency is 3.21 eV along c, 0.07 along b and 0.06 normal to the bc plane, with a root mean square of 1.86. On their own k-mesh, these sums have 0.10 states per eV and atom at the Fermi level.", "The resistivity times λ is 19.5 × 10⁻¹⁶ Ω m² along c, 43000 along b and 62000 normal to the bc plane, with a harmonic mean of 58.5. A product of over 999 isn't given as a value, since it is only rough, and the k-mesh's noise can make it far too low.", "A plasma frequency under 0.2 eV may be mostly the k-mesh's noise.", "Its free electrons move almost only along one direction. Such a metal often opens a gap by a Peierls distortion, which needs a larger cell or less symmetry than the relaxation allows.", "The remaining notes are on the crystal's structure and ground state.", "The ground state's Fermi level lies about 0.5 eV below a gap of about 0.3 eV, with 2 holes between them for every 22 atoms."]}, "run_times": {"this_property": ["r²SCAN single point with band energies, 7 runs (22 atoms, 320 k-points, spin-polarised): from 73 s (bands at 132 k-points) to 2.1 min (bands at 320 k-points) on 16 vCPUs (AMD EPYC), summing to 12 min.", "BoltzTraP2, band interpolation and Boltzmann transport, 3 runs (22 atoms, 8 bands): from 3 s (132 irreducible k-points) to 7 s (962 irreducible k-points) on 4 vCPUs (AMD EPYC), summing to 14 s.", "Together these used 3.2 vCPU-hours."]}}